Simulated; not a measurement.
{"material": "amorphous SiO₂/largely crystalline HfO₂ with an oxide layer of 75% Pm and 25% Eu", "family": "dipole layers between amorphous silica and largely crystalline hafnia", "design": {"dopant": "Eu", "codopant": "Pm", "share": 75}, "added_cations_1e14_per_cm2": {"Eu": 1.81, "Pm": 5.44}, "method": "Learned potentials made this structure. NEP89 quenched the two films, and PET-MAD relaxed them, and then, with every mass set to 25 u, melted the middle of the stack at 5000 K, held it at 3200 K for 4.5 ps, cooled it to 1400 K in 9 ps and then to 100 K, and relaxed it. r²SCAN in VASP at 420 eV (PAW, Γ point, dipole correction) then relaxed it for up to 12 steps, towards 0.12 eV/Å. Atoms tagged 0 stayed where the potentials put them, and those tagged 2 moved as one body. A threshold shift is the vacuum step of a blank, which is the same stack with a layer of HfO₂, less this stack's. The learned potential is poor for open 4f shells, so it melted Y in place of Eu, and only the DFT relaxation tells the two apart. There Eu is trivalent, with its 4f electrons held in the core, so their levels are left out of the gap. The learned potential is poor for open 4f shells, so it melted La in place of Pm, and only the DFT relaxation tells the two apart. There Pm is trivalent, with its 4f electrons held in the core, so their levels are left out of the gap. Our DFT code has no PAW file of Eu, Gd or Yb with 4f in the core, so VASP calculated these cells. The undoped ones are our DFT code's.", "check_against_measurements": "This method missed its check: for six elements, differences between mean shifts were 0.32 V off, where 0.25 was allowed and predicting no change gives 0.44. That supports a large change's direction, and not its size. The other quantities are unchecked. No measured shift was compared for Eu. No measured shift was compared for Pm.", "limits": "There is no silicon channel, gate metal or fixed charge, and the layer was put at the interface by hand. The potentials have no explicit long-range electrostatics. PET-MAD's energies favour large dipoles more than r²SCAN's do, so it probably exaggerates differences between layers. The slab's free faces can set its gap. The melt's height is fixed by an assumed volume for each oxide, which the added thickness mostly repeats.", "note": "This is one small glass. Its step scatters from glass to glass by 0.6 to 1.2 V, depending on the layer, so only the mean of many is a prediction. A state's shares are of its weight inside VASP's PAW spheres, and another division would give other shares.", "caution": "Some of these results are doubtful; see the notes after them.", "zero_of_the_shifts": "The blank only adds HfO₂ to HfO₂, which should shift nothing, yet its vacuum step lies 0.26 ± 0.05 V from that of the stack with no layer, for an unknown cause. So the zero of these shifts is unsure by about that much, and those from the blank were mostly more negative than the measured ones.", "threshold_shift_of_all_cells_V": {"mean": -0.5, "standard_error": 0.063, "cells": 128, "mean_from_the_stack_with_no_layer": -0.236}, "r2SCAN": {"vacuum_step_hafnia_less_silica_eV": -1.0, "slab_gap_eV": 3.912, "highest_filled_state_shares": {"O": 0.89, "Si": 0.0, "Hf": 0.03, "Pm": 0.05, "Eu": 0.03}, "lowest_empty_state_shares": {"O": 0.15, "Si": 0.0, "Hf": 0.85, "Pm": 0.0, "Eu": 0.0}, "threshold_shift_V": -0.428, "largest_force_left_eV_per_angstrom": 0.119, "dopants": {"Eu": {"effective_coordination_number": 4.7, "oxygen_bond_angstrom": 2.259, "share_of_its_oxygens_on_Si": 0.4, "share_of_its_oxygens_on_Hf": 0.6}, "Pm": {"effective_coordination_number": 4.86, "oxygen_bond_angstrom": 2.326, "share_of_its_oxygens_on_Si": 0.41, "share_of_its_oxygens_on_Hf": 0.63}}, "Si_O_Si_bridges": 43, "oxygens_on_one_Si": 10, "O_O_bonds": 0}, "structure_from_the_learned_potentials": {"cell_angstrom": [10.5, 10.5, 29.0], "elements": "O Si Si Si O O O Si O O O Si Si O Si O Si Si Si O Si O O Si O O O Si Si O O O O O Si O O Si O O Si O O O O Si O O Si O O O O Si O Si O O O Si Si O O Si O O O O O O O O O O O O O O O Hf O O O Hf O O O Hf O O Hf O Hf O O O O Hf O O O Hf O O Hf O O Hf Hf Hf O O O Hf O Hf O O O O O Hf Hf Hf Hf O O O Hf Hf O O Hf O O O Hf Hf Hf O Hf O O O O Pm O Pm O Pm Pm O O O Eu Pm O Eu Pm O O O O O", "tags": "00111100000110111001000110100110001110100111110011010100111110001101111012212111111212121221211121122221122121122121221212122111122212221121222111111111111111111111", "positions_angstrom": [[3.377, 3.662, 5.678], [4.443, 4.417, 6.662], [7.212, 6.616, 8.82], [2.925, 2.499, 13.643], [1.809, 6.76, 11.749], [4.308, 7.529, 11.946], [4.053, 10.207, 8.127], [3.452, 9.07, 7.124], [10.32, 10.194, 5.492], [0.429, 7.787, 6.775], [9.6, 4.135, 6.989], [7.424, 5.525, 11.637], [4.79, 0.225, 9.441], [0.727, 4.237, 5.034], [4.995, 4.012, 12.247], [3.694, 1.194, 10.146], [4.017, 9.106, 11.709], [1.226, 7.245, 8.123], [0.24, 4.218, 8.108], [3.863, 5.131, 12.562], [5.361, 7.169, 6.606], [0.87, 9.965, 7.946], [9.397, 2.346, 5.001], [1.246, 8.146, 11.097], [0.981, 1.128, 9.824], [4.699, 8.564, 6.22], [7.958, 2.611, 10.124], [9.644, 3.925, 5.403], [10.428, 0.563, 8.622], [2.473, 9.24, 11.171], [9.002, 0.258, 9.41], [4.219, 6.012, 6.539], [7.773, 5.666, 7.634], [6.551, 6.678, 5.614], [2.272, 1.856, 10.534], [4.877, 3.586, 10.698], [10.215, 3.709, 9.514], [0.819, 9.331, 6.446], [3.042, 1.556, 14.919], [2.749, 7.837, 7.962], [1.814, 3.294, 5.881], [8.289, 7.694, 9.268], [2.266, 1.859, 12.229], [4.292, 9.863, 13.08], [6.476, 4.518, 12.543], [3.345, 6.293, 11.582], [6.019, 4.172, 6.269], [0.948, 5.666, 8.219], [7.604, 1.052, 10.008], [6.247, 0.868, 9.098], [9.992, 1.498, 7.368], [0.071, 8.788, 11.981], [1.41, 1.772, 5.47], [3.733, 4.192, 9.706], [2.364, 9.515, 5.996], [7.235, 5.285, 6.124], [7.638, 6.911, 12.379], [2.366, 3.408, 10.107], [0.742, 7.846, 9.585], [9.28, 3.337, 10.794], [2.128, 5.049, 15.199], [4.112, 3.984, 8.187], [5.928, 7.349, 8.134], [10.37, 1.303, 5.787], [6.746, 5.754, 10.146], [9.958, 2.372, 11.849], [1.483, 3.366, 7.479], [7.296, 0.312, 11.402], [5.031, 9.522, 10.507], [8.83, 4.752, 11.433], [3.524, 5.759, 10.059], [8.346, 4.826, 5.008], [2.232, 6.586, 14.681], [3.423, 5.339, 22.182], [10.422, 0.088, 22.179], [3.307, 4.603, 18.976], [6.922, 7.866, 21.991], [3.277, 7.028, 18.145], [8.576, 10.077, 16.684], [5.08, 0.179, 18.563], [8.584, 3.102, 16.24], [1.741, 1.937, 20.247], [0.538, 4.097, 18.678], [10.423, 3.865, 23.567], [1.631, 6.566, 20.317], [8.671, 2.571, 23.939], [8.631, 7.08, 15.944], [1.672, 1.202, 22.461], [0.257, 6.998, 17.987], [5.172, 7.824, 23.947], [3.423, 3.864, 23.564], [1.528, 9.127, 19.579], [5.174, 1.201, 22.461], [6.235, 9.034, 14.986], [8.882, 9.107, 19.695], [1.543, 9.166, 15.734], [3.421, 2.612, 21.978], [8.46, 0.2, 18.605], [5.399, 4.069, 19.997], [1.676, 5.011, 23.998], [3.422, 0.086, 22.176], [8.672, 6.457, 22.479], [1.672, 2.571, 23.932], [3.85, 1.881, 18.103], [1.785, 5.491, 18.052], [8.673, 10.268, 23.995], [10.423, 5.341, 22.186], [7.093, 7.851, 19.887], [10.422, 9.121, 23.574], [3.183, 8.068, 19.872], [5.219, 6.811, 20.188], [5.173, 2.57, 23.933], [10.415, 2.616, 21.98], [7.076, 8.143, 16.527], [5.173, 5.01, 23.997], [0.003, 7.821, 19.84], [10.414, 7.868, 21.992], [8.67, 7.825, 23.953], [6.719, 9.291, 18.333], [6.921, 2.614, 21.979], [4.637, 9.39, 19.931], [8.672, 1.204, 22.464], [5.1, 5.774, 18.335], [5.175, 6.453, 22.475], [6.924, 3.863, 23.567], [4.003, 9.972, 17.06], [8.72, 6.709, 20.397], [8.57, 3.786, 19.484], [6.89, 2.837, 19.877], [3.423, 9.119, 23.57], [6.925, 5.339, 22.183], [1.674, 10.266, 23.992], [10.339, 2.596, 19.776], [5.172, 10.266, 23.993], [1.67, 7.825, 23.945], [8.674, 5.012, 23.999], [8.661, 1.268, 15.566], [3.609, 2.864, 19.881], [6.923, 9.119, 23.573], [4.536, 2.819, 13.272], [1.673, 6.454, 22.475], [6.924, 0.086, 22.179], [3.42, 7.864, 21.99], [6.16, 4.302, 17.467], [5.378, 7.019, 16.572], [8.734, 4.921, 17.396], [0.143, 1.278, 15.172], [0.175, 0.577, 13.024], [6.799, 1.442, 18.305], [1.746, 0.64, 16.828], [5.105, 2.84, 16.198], [7.095, 6.657, 18.321], [3.194, 4.707, 16.39], [8.569, 0.229, 13.783], [6.362, 0.171, 13.551], [3.864, 8.368, 15.355], [2.119, 3.858, 14.069], [0.271, 7.456, 15.761], [8.364, 8.654, 11.222], [8.602, 1.374, 20.364], [5.149, 1.47, 20.341], [6.596, 1.532, 15.128], [10.182, 1.232, 18.271], [0.754, 5.216, 16.129]]}, "structure_after_r2SCAN": {"cell_angstrom": [10.5, 10.5, 29.0], "elements": "O Si Si Si O O O Si O O O Si Si O Si O Si Si Si O Si O O Si O O O Si Si O O O O O Si O O Si O O Si O O O O Si O O Si O O O O Si O Si O O O Si Si O O Si O O O O O O O O O O O O O O O Hf O O O Hf O O O Hf O O Hf O Hf O O O O Hf O O O Hf O O Hf O O Hf Hf Hf O O O Hf O Hf O O O O O Hf Hf Hf Hf O O O Hf Hf O O Hf O O O Hf Hf Hf O Hf O O O O Pm O Pm O Pm Pm O O O Eu Pm O Eu Pm O O O O O", "tags": "00111100000110111001000110100110001110100111110011010100111110001101111012212111111212121221211121122221122121122121221212122111122212221121222111111111111111111111", "positions_angstrom": [[3.377, 3.662, 5.678], [4.443, 4.417, 6.662], [7.216, 6.62, 8.822], [2.932, 2.461, 13.549], [1.8, 6.771, 11.714], [4.29, 7.561, 11.872], [4.053, 10.207, 8.127], [3.452, 9.07, 7.124], [10.32, 10.194, 5.492], [0.429, 7.787, 6.775], [9.6, 4.135, 6.989], [7.446, 5.548, 11.606], [4.777, 0.276, 9.424], [0.727, 4.237, 5.034], [5.022, 4.035, 12.226], [3.676, 1.286, 10.036], [3.943, 9.136, 11.719], [1.226, 7.245, 8.123], [0.24, 4.218, 8.108], [3.9, 5.16, 12.533], [5.361, 7.169, 6.606], [0.87, 9.965, 7.946], [9.397, 2.346, 5.001], [1.225, 8.149, 11.07], [0.966, 1.14, 9.808], [4.699, 8.564, 6.22], [7.96, 2.577, 10.14], [9.644, 3.925, 5.403], [10.428, 0.563, 8.622], [2.421, 9.269, 11.126], [9.004, 0.225, 9.377], [4.219, 6.012, 6.539], [7.773, 5.666, 7.634], [6.551, 6.678, 5.614], [2.253, 1.877, 10.497], [4.886, 3.598, 10.681], [10.198, 3.698, 9.499], [0.819, 9.331, 6.446], [3.08, 1.584, 14.868], [2.749, 7.837, 7.962], [1.814, 3.294, 5.881], [8.274, 7.711, 9.276], [2.277, 1.755, 12.179], [4.151, 9.812, 13.142], [6.496, 4.553, 12.526], [3.343, 6.306, 11.555], [6.019, 4.172, 6.269], [0.948, 5.666, 8.219], [7.614, 1.023, 9.963], [6.243, 0.884, 9.067], [9.992, 1.498, 7.368], [0.05, 8.795, 11.962], [1.41, 1.772, 5.47], [3.728, 4.199, 9.704], [2.364, 9.515, 5.996], [7.235, 5.285, 6.124], [7.65, 6.975, 12.279], [2.345, 3.447, 10.132], [0.712, 7.853, 9.567], [9.282, 3.33, 10.792], [2.218, 4.984, 14.993], [4.112, 3.984, 8.187], [5.928, 7.349, 8.134], [10.37, 1.303, 5.787], [6.755, 5.723, 10.117], [9.993, 2.361, 11.819], [1.483, 3.366, 7.479], [7.329, 0.198, 11.307], [4.975, 9.65, 10.577], [8.842, 4.747, 11.435], [3.522, 5.77, 10.032], [8.346, 4.826, 5.008], [2.371, 6.526, 14.512], [3.533, 5.169, 21.88], [10.531, -0.082, 21.877], [3.39, 4.451, 18.717], [7.031, 7.697, 21.69], [3.335, 6.872, 17.861], [8.664, 9.882, 16.444], [5.191, 0.024, 18.299], [8.832, 2.988, 16.038], [1.849, 1.785, 19.939], [0.614, 3.934, 18.398], [10.532, 3.695, 23.266], [1.728, 6.392, 20.026], [8.78, 2.402, 23.637], [8.642, 6.869, 15.726], [1.782, 1.032, 22.16], [0.279, 6.816, 17.752], [5.281, 7.654, 23.645], [3.533, 3.694, 23.262], [1.617, 8.94, 19.308], [5.284, 1.031, 22.16], [6.247, 8.888, 14.808], [8.978, 8.908, 19.43], [1.674, 9.067, 15.597], [3.53, 2.443, 21.676], [8.569, -0.004, 18.351], [5.525, 3.888, 19.641], [1.786, 4.842, 23.696], [3.532, -0.084, 21.874], [8.782, 6.287, 22.177], [1.781, 2.401, 23.63], [3.967, 1.748, 17.829], [1.85, 5.352, 17.836], [8.782, 10.098, 23.694], [10.533, 5.171, 21.884], [7.215, 7.633, 19.604], [10.531, 8.951, 23.272], [3.28, 7.898, 19.585], [5.311, 6.658, 19.89], [5.282, 2.4, 23.632], [10.524, 2.447, 21.678], [7.124, 7.96, 16.301], [5.282, 4.841, 23.695], [0.1, 7.662, 19.579], [10.523, 7.698, 21.691], [8.779, 7.655, 23.652], [6.803, 9.105, 18.117], [7.031, 2.445, 21.677], [4.654, 9.27, 19.642], [8.781, 1.035, 22.162], [5.186, 5.597, 18.03], [5.284, 6.283, 22.173], [7.033, 3.694, 23.265], [4.074, 9.868, 16.821], [8.832, 6.514, 20.116], [8.667, 3.599, 19.163], [7.014, 2.649, 19.594], [3.532, 8.95, 23.269], [7.034, 5.17, 21.882], [1.783, 10.097, 23.69], [10.446, 2.415, 19.465], [5.281, 10.097, 23.691], [1.779, 7.655, 23.644], [8.784, 4.843, 23.698], [8.772, 1.164, 15.415], [3.72, 2.718, 19.596], [7.032, 8.949, 23.271], [4.554, 2.811, 13.221], [1.782, 6.284, 22.174], [7.033, -0.083, 21.877], [3.53, 7.695, 21.688], [6.239, 4.186, 17.099], [5.42, 6.891, 16.352], [8.838, 4.806, 17.169], [0.263, 1.093, 14.988], [0.183, 0.553, 12.876], [6.934, 1.248, 18.049], [1.856, 0.51, 16.598], [5.085, 2.707, 16.002], [7.199, 6.463, 18.041], [3.303, 4.548, 16.129], [8.628, 0.173, 13.619], [6.347, 0.109, 13.463], [3.919, 8.257, 15.237], [2.094, 3.82, 13.842], [0.303, 7.385, 15.508], [8.428, 8.675, 11.18], [8.724, 1.2, 20.074], [5.26, 1.315, 20.055], [6.684, 1.464, 15.063], [10.301, 1.025, 17.984], [0.849, 5.134, 15.917]]}, "notes_on_the_results": {"known_limit": "Where our DFT code holds a lanthanide's 4f shell in the core, it uses pslibrary's PAW files with an added f projector. That projector was set by agreement with VASP, so a repeat in VASP isn't wholly independent. "}, "run_times": ["melt and quench of 2 cells with the learned potential PET-MAD, 64 runs (164 atoms): 1,916 to 7,999 s each on 4 vCPUs (AMD EPYC, Intel Xeon).", "r²SCAN relaxation in VASP, 128 runs (164 atoms): 861 to 7,116 s each on 16 vCPUs (AMD EPYC, Intel Xeon).", "HSE06 single point in VASP, 4 runs (164 atoms): 1,146 to 2,007 s each on 16 vCPUs (AMD EPYC)."]}